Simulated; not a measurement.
{"formula": "Mg2Pb", "space_group": "Fm-3m", "property": "an insulator's gap by self-consistent GW, the same whatever the starting functional", "method": {"name": "QSGW, starting from the crystal as relaxed in r²SCAN", "program": "VASP 6.6.1; our DFT code", "as_run": ["QSGW, by VASP on top of our DFT code's G₀W₀, on the structure that r²SCAN relaxed in our DFT code, without spin–orbit coupling or phonons. Starting from HSE06, the levels and orbitals are iterated in both G and the screening."], "by_quantity": ["band gap, least direct gap: QSGW"], "in_general": "Quasiparticle self-consistent GW iterates the levels and orbitals until they reproduce themselves, so it doesn't depend on the starting functional. Its screening lacks the attraction between electrons and holes and is too weak, so its gaps were 0.55 eV wider than measured ones on average over 154 crystals (Großmann and colleagues, 2025). Spin–orbit coupling and phonons, which both narrow gaps, are left out. Our DFT code calculates the first step and VASP the further cycles. Our own scripts extrapolate the first step in plane waves and k-points, add the cycles' change, corrected for their coarse mesh, and interpolate onto denser bands."}, "notes": ["QSGW, by VASP on top of our DFT code's G₀W₀, on the structure that r²SCAN relaxed in our DFT code, without spin–orbit coupling or phonons. Starting from HSE06, the levels and orbitals are iterated in both G and the screening.", "Spin–orbit coupling on Pb can narrow the gap by tenths of an eV or more where its p or d states form a band edge, above all a degenerate one."], "structure": {"cell": {"a": 6.828}, "sites": [["Mg", "8c", 0.25, 0.25, 0.25], ["Pb", "4a", 0, 0, 0]], "relaxed_in": "r²SCAN", "starting_structure": "a measured one from the Crystallography Open Database"}, "values": {"band_gap_by_QSGW_in_eV": 0.16, "least_direct_gap_by_QSGW_in_eV": 0.72}, "notes_on_the_results": {"notes": ["Band gap by QSGW: 0.16 eV, indirect, from Γ to X. The least direct gap is 0.72 eV, at Γ.", "Between the two edge states HSE06 gives a gap of 0.23 eV, one step of GW from it gives 0.38 and QSGW gives 0.16.", "Convergence: the first step is our DFT code's, extrapolated in its k-mesh and basis, with a remainder that is fitted to higher cutoffs in small cells. What the cycles add to it is VASP's, on 27 k-points with the screening cut off at 100 eV. A cutoff of 140 eV with more empty bands iterated changes that by −0.04 eV, which is included. The numerical error is about ±0.09 eV, its largest part from the first step's extrapolations."], "on_the_method": {"caveats": ["The numerical error is about ±0.09 eV, its largest part from the first step's extrapolations."], "uncertainty_of_the_calculation": {"band gap": "0.09 eV"}}}, "run_times": {"this_calculation": ["Our DFT code, G₀W₀@HSE06 quasiparticle energies with their ground state, 3 runs (3 atoms, 198 bands, 100 eV screening cutoff): from 42 s (4×4×4 k-mesh) to 75 s (128 k-points) on 4 vCPUs (Intel Xeon), summing to 2.7 min.", "Our DFT code, G₀W₀@HSE06 quasiparticle energies with their ground state, 3 runs (3 atoms, 2×2×2 k-mesh): from 59 s (779 bands, 260 eV screening cutoff) to 3.2 min (1,467 bands, 400 eV screening cutoff) on 16 vCPUs (Intel Xeon), summing to 5.4 min.", "Our DFT code, r²SCAN single point with band energies, 2 runs (3 atoms, 7×7×7 k-mesh): 3 s (bands at 3 k-points) and 7 s (bands at 9 k-points) on 4 vCPUs (Intel Xeon)."]}}